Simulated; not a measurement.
{"formula": "YOsB2", "space_group": "Pnma", "property": "Mössbauer parameters", "of": {"nucleus": "189Os"}, "method": {"name": "r²SCAN", "program": "dft", "known_error": "These runs use's own PAW data, which differ from the ground state's."}, "notes": ["The parameters are for atoms at rest. Velocities are for the γ ray of 36.2 keV. The coupling is eQVzz, for the ground level's tabulated quadrupole moment Q of +860 mb (Stone, IAEA, INDC(NDS)-0833, 2021).", "The isomer shift is against a source of ¹⁸⁹Ir, from the density at the nucleus by a straight line that is fitted to the measured shifts of 5 sites. So few sites, none of them in an alloy, make the known error itself unsure, and three of them are complex ions, which we calculated in salts of our own choice. We haven't compared this nucleus's calculated couplings with measured ones.", "Spin–orbit coupling is left out, which can move the gradients at and beside Os. In our tests it moved some heavy elements' by next to nothing, and Bi's in Bi₂Se₃ by over half."], "values": {"sites": {"Os": {"isomer_shift_mm_per_s": -0.04, "quadrupole_coupling_mm_per_s": 11.79, "Vzz_1e21_V_per_m2": 16.6, "asymmetry": 0.76, "Vzz_axis": "at 52° to its shortest bond (to B)"}}}, "structure": {"cell": {"a": 5.89, "b": 5.306, "c": 6.371}, "sites": [["Y", "4c", 0.0099, 0.25, 0.1649], ["Os", "4c", 0.1765, 0.25, 0.6806], ["B", "8d", 0.1365, 0.5826, 0.4599]], "relaxed_in": "r²SCAN", "starting_structure": "a calculated one from the Materials Project"}, "ground_state": {"method": "r²SCAN", "program": "dft", "energy_above_hull_meV_per_atom": 0, "magnetic_order": "none"}, "notes_on_the_results": {"notes": ["By Löwdin's projections in the DFT code, Os's d orbitals hold 6.82 electrons, and dxy + dx²−y² − (dxz + dyz)/2 − dz² is −0.22, with z along the axis of Vzz. These counts move charge from anions to cations, so they compare only between sites with like neighbours, and to about 0.03 electron. A positive imbalance makes Vzz more positive, but uneven p orbitals, which aren't counted, often outweigh it."]}, "run_times": {"this_property": ["r²SCAN single point with electric field gradients (16 atoms, 960 k-points): 49 s on 4 vCPUs (Intel Xeon).", "r²SCAN single point with electric field gradients on a coarser k-mesh as a check (16 atoms, 448 k-points): 64 s on 4 vCPUs (Intel Xeon).", "r²SCAN single point (16 atoms, 448 k-points): 15 s on 16 vCPUs (AMD EPYC).", "Together these used 12 vCPU-minutes."]}}